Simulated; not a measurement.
{"formula": "Ba2HgS5", "space_group": "Pnma", "property": "relaxed structure and ground state", "method": {"name": "HSEsol", "program": "dft", "in_general": "The crystal is relaxed with density functional theory in a plane-wave PAW code, using HSEsol, a hybrid of PBEsol with a quarter of exact exchange at short range, with spin. DFT starts from a learned potential's guess (PET-MAD or PET-OMat) where that lies near the starting structure, and from the starting structure too where the guess goes far. A few collinear magnetic orders are tried wherever a moment survives, and the relaxation keeps the starting symmetry unless such an order lowers it. All this is at 0 K, for perfectly ordered crystals, without zero-point energy, spin–orbit coupling, a Hubbard U or long-range dispersion forces. Here r²SCAN relaxes each crystal first and searches its magnetic orders. HSEsol then relaxes it again on a coarser k-mesh, and its energy is corrected to the usual mesh by the change that r²SCAN shows between the two. In HSE06, where we tested it, that leaves an error of about 2 meV per atom in an insulator, and up to 20 in a metal. Where both functionals give a crystal no moments and a gap of over 0.15 eV, and r²SCAN shows that the coarser mesh displaces its structure, that is corrected in the same way.", "caveats": ["HSEsol keeps HSE06's screening length, which HSE06's authors chose partly by its agreement with 13 solids' measured band gaps, and this crystal may have been among them."]}, "structure": {"cell": {"a": 12.071, "b": 8.597, "c": 8.311}, "sites": [["Ba", "8d", 0.1892, 0.006, 0.143], ["Hg", "4c", 0.4909, 0.25, 0.9918], ["S", "4c", 0.1778, 0.25, 0.4409], ["S", "4c", 0.3059, 0.25, 0.9103], ["S", "4c", 0.4736, 0.25, 0.4339], ["S", "8d", 0.0672, 0.5522, 0.8067]], "relaxed_in": "HSEsol", "starting_structure": "a measured one from the Crystallography Open Database", "before_relaxation": {"space_group": "Pnma", "cell": {"a": 12.19, "b": 8.677, "c": 8.371}, "sites": [["Ba", "8d", 0.1895, 0.0067, 0.1435], ["Hg", "4c", 0.491, 0.25, 0.9878], ["S", "4c", 0.177, 0.25, 0.4436], ["S", "4c", 0.3062, 0.25, 0.9091], ["S", "4c", 0.4736, 0.25, 0.4327], ["S", "8d", 0.0674, 0.5513, 0.8046]]}}, "values": {"volume_Å3_per_atom": 26.95, "density_g_per_cm3": 4.89, "formation_energy_eV_per_atom": -1.328, "band_gap_eV": 2.67, "least_direct_gap_eV": 2.67, "magnetic_order": "none"}, "measured": ["Measured at an unlisted temperature: a = 12.190 Å, b = 8.677 Å and c = 8.371 Å (Islam et al., Inorganic Chemistry, 2014; COD 4338118). The relaxed volume is 2.6% smaller. In the measured cell, the relaxed fractional coordinates put every atom within 0.04 Å of its measured place."], "notes_on_the_results": {"notes": ["Relaxed Ba₂HgS₅: space group Pnma, 32 atoms in the primitive cell, 26.95 Å³ per atom, 4.89 g/cm³", "Neighbours: Ba has 9 S at 3.13 to 3.42 Å. Hg has 4 S (1 at 2.32, 1 at 2.33 and 2 at 3.20 Å, the nearest two 177° apart) [HgS₄, with angles of 64, 91, 92 and 177°; 3 more S at 3.68 to 3.71 Å]. S1 has 1 Hg at 2.32 Å and 4 Ba (2 at 3.20 and 2 at 3.25 Å). S2 has 1 Hg at 2.33 Å and 4 Ba (2 at 3.13 and 2 at 3.18 Å). S3 has 2 S at 2.06 Å (111° apart) and 4 Ba (2 at 3.40 and 2 at 3.42 Å). S4 has 1 S at 2.06 Å, 3 Ba (1 at 3.15, 1 at 3.20 and 1 at 3.26 Å) and 1 Hg at 3.20 Å.", "Formation energy: −1.328 eV per atom, from bcc Ba (space group Im-3m), solid Hg (space group R-3m) and orthorhombic S₈ (space group Fddd).", "Magnetism: no moments.", "r²SCAN had relaxed the crystal to 28.10 Å³ per atom.", "Band gap (HSEsol): 2.67 eV, direct, at a point near k = (0, 0, 0.4). On this structure r²SCAN's gap is 2.00 eV, and direct. Here k is in the reciprocal axes of the conventional cell."]}, "run_times": {"this_calculation": ["The learned potential PET-MAD, first guess at the structure, which DFT may not use (32 atoms): 11 s on 4 vCPUs (AMD EPYC).", "r²SCAN single point, 3 runs (32 atoms): from 11 s (54 k-points) to 24 s (75 k-points) on 16 vCPUs, summing to 50 s.", "r²SCAN single point (32 atoms, 8 k-points): 22 s on 4 vCPUs (Intel Xeon).", "r²SCAN relaxation (32 atoms, 18 k-points, 6 steps): 34 s on 16 vCPUs (Intel Xeon).", "HSEsol relaxation (32 atoms, 8 k-points, 5 steps): 8.7 min on 32 vCPUs (Intel Xeon).", "r²SCAN single point with band energies, 3 runs (32 atoms, 18 k-points): from 16 s (bands at 10 k-points) to 38 s (bands at 48 k-points) on 16 vCPUs, summing to 71 s.", "HSEsol single point with band energies (32 atoms, 12 k-points, bands at 2 k-points): 3.2 min on 32 vCPUs (Intel Xeon).", "Together these used 7.1 vCPU-hours."]}}